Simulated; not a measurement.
{"formula": "Tl3Ce2PuS6", "space_group": "C2/m", "property": "band gap", "method": {"name": "HSE06, without phonons or spin–orbit coupling", "program": "dft", "known_error": "We have no test on such magnets, and in our tests on four magnetic dioxides of actinides HSE06 missed the measured gap by 0.3 eV on average."}, "notes": ["The least direct gap is taken within one spin.", "Spin–orbit coupling, which is left out, may narrow this gap.", "In our tests on 202 insulators with thallium, it took 0.15 eV off the gap in the median, and up to 1.0.", "HSE06's band edges were sought on its k-mesh, at points where the ground state's bands lie at or near their edges, and where its own levels pointed to a narrower gap. So a place that symmetry doesn't fix is usually taken from those bands, and is only rough.", "HSE06 with spin–orbit coupling isn't set up here for magnets.", "Coordinates of k are in the reciprocal axes of the conventional cell.", "The remaining notes are on the crystal's structure and ground state.", "r²SCAN leaves the 4f electron of trivalent Ce at the Fermi level, which can make an insulator a metal. A partly filled 4f shell has several states in r²SCAN, and a calculation can end in one that is up to 0.1 eV per atom above the lowest.", "A partly filled 5f shell has several states in r²SCAN, and a calculation can end in one that is up to 0.1 eV per atom above the lowest, with another gap and another ranking of the magnetic orders.", "r²SCAN puts the filled 5f levels of plutonium too high and the empty ones too low, so the real gap may be much wider than r²SCAN's.", "r²SCAN+rVV10 can choose the wrong magnetic order, or give one to a crystal that really has none."], "caution": "The crystal's structure or ground state is in some doubt; see the notes after the results.", "structure": {"cell": {"a": 7.205, "b": 12.527, "c": 7.758, "beta": 108.14}, "sites": [["Tl", "2a", 0, 0, 0], ["Tl", "4g", 0, 0.3331, 0], ["Ce", "4h", 0, 0.1667, 0.5], ["Pu", "2d", 0, 0.5, 0.5], ["S", "4i", 0.2409, 0, 0.706], ["S", "8j", 0.2318, 0.3358, 0.7042]], "relaxed_in": "r²SCAN+rVV10", "starting_structure": "a calculated one from the Alexandria database"}, "values": {"band_gap_eV": 2.52, "gap_type": "between opposite spins", "valence_top_at": "zone-boundary point k = (0, 0, 0.5)", "conduction_bottom_at": "near k = (0.31, 0, −0.43)", "least_direct_gap_eV": 2.71, "least_direct_gap_at": "zone-boundary point k = (0, 0, 0.5)", "band_gap_with_spin_orbit_eV": null}, "ground_state": {"method": "r²SCAN+rVV10", "program": "dft", "energy_above_hull_meV_per_atom": 0, "band_gap_eV": 0.33, "magnetic_order": "ferromagnetic", "kind_of_order_is_decided_in_this_method": false}, "notes_on_the_results": {"notes": ["The valence top is in the minority spin, and the conduction bottom in the other.", "The remaining notes are on the crystal's structure and ground state.", "The ground state's moments on plutonium are the spins alone, without the orbital moments that spin–orbit coupling brings. The real moments on plutonium, and their order, may be quite different, or they may vanish.", "The magnetic order is undecided, since the states that were compared may fill their orbitals differently."]}, "run_times": {"this_property": ["HSE06 single point with band energies, 2 runs (12 atoms, 3×3×3 k-mesh, bands at 7 k-points, spin-polarised): 5.5 to 5.6 min each on 16 vCPUs (AMD EPYC).", "PBEsol+U single point, 2 runs (12 atoms, 8 k-points, spin-polarised): 25 s to 5.4 min each on 4 vCPUs (Intel Xeon).", "PBEsol+U search for the lowest filling of the orbitals (12 atoms, 8 k-points, spin-polarised, light settings): 2.9 min on 4 vCPUs (Intel Xeon).", "Together these used 3.5 vCPU-hours."]}}